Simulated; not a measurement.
{"series": "NH3* + O* → NH2* + OH*, on the clean faces of conductors", "what_changes": "the face", "about": "These values are gathered from the members' own records, and the series may have further members that aren't given here. A pair of members is compared in the methods that have both. The methods disagree on it if two put it in opposite orders, each by more than any stated margin, and it's otherwise too close to tell if one is within that margin. Signs are counted likewise. A percentage is null where the mean size is within the margin. Agreement between methods doesn't show that they're right.", "quantities": [{"quantity": "the reaction's energy, in eV", "methods_and_checks": ["Plane-wave PAW DFT. rev-vdW-DF2 made the structures and vibrations, from starts that learned potentials proposed, and r²SCAN+rVV10, optB88-vdW and RPBE are single points on those structures. optB88-vdW is close kin to rev-vdW-DF2, so their agreement shows little, and RPBE has no dispersion, so it binds large fragments too weakly. A star marks what is adsorbed. Each fragment is alone in its cell on a clean face, where a film that grows is crowded and rough. Energies are electronic, with no zero-point energy unless they say so. Against 9 binding energies of H, O and small molecules on Ru, Rh and Ir, derived from measurements, the mean absolute error was 0.33 eV (29% of the mean size) in rev-vdW-DF2, 0.49 (43%) in r²SCAN+rVV10, 0.33 (29%) in optB88-vdW and 0.29 (25%) in RPBE. In rev-vdW-DF2, all of them were too strong. RPBE's error is mostly that of NH₃ and two alkanes, which it binds too weakly or not at all. In rev-vdW-DF2, 7 differences between them of over 0.2 eV (0.61 on average) were 25% off, and 100% had the right sign. So rev-vdW-DF2 missed our pass mark (0.2 eV and 25%, with differences under 50% off and 85% right in sign). Trends between faces are barely tested. No measured case had a halogen, a precursor or a large ligand, or was on Mo or a compound."], "members": [{"member": "Al₃Sc(111)", "rev-vdW-DF2": 0.68, "r²SCAN+rVV10": 0.66, "optB88-vdW": 0.72, "RPBE": 0.8}, {"member": "Al₃Ta(110)", "rev-vdW-DF2": -0.24, "r²SCAN+rVV10": -0.25, "optB88-vdW": -0.21, "RPBE": -0.31}, {"member": "Al₃Ti(110)", "rev-vdW-DF2": 0.34, "r²SCAN+rVV10": 0.3, "optB88-vdW": 0.38, "RPBE": 0.27}, {"member": "C49-TiSi₂(021)", "rev-vdW-DF2": -0.64, "r²SCAN+rVV10": -0.89, "optB88-vdW": -0.57, "RPBE": -0.61}, {"member": "C54-TiSi₂(111)", "rev-vdW-DF2": 0.18, "r²SCAN+rVV10": 0.14, "optB88-vdW": 0.25, "RPBE": 0.22}, {"member": "C54-TiSi₂(131)", "rev-vdW-DF2": 0.73, "r²SCAN+rVV10": 0.84, "optB88-vdW": 0.73, "RPBE": 0.7}, {"member": "Co(0001)", "rev-vdW-DF2": 0.24, "r²SCAN+rVV10": -0.07, "optB88-vdW": 0.25, "RPBE": 0.37}, {"member": "CoAl(110)", "rev-vdW-DF2": 0.23, "r²SCAN+rVV10": 0.15, "optB88-vdW": 0.26, "RPBE": 0.39}, {"member": "CoSi(100)", "note": "NH2* has a moment, but r²SCAN+rVV10 would make the whole slab a magnet. So that method ran without spin, and its energy includes rev-vdW-DF2's change with spin, of -0.00 eV. OH* has a moment, but r²SCAN+rVV10 would make the whole slab a magnet. So that method ran without spin, and its energy includes rev-vdW-DF2's change with spin, of -0.00 eV.", "rev-vdW-DF2": -0.12, "r²SCAN+rVV10": -0.19, "optB88-vdW": -0.07, "RPBE": -0.26}, {"member": "CoSi₂(110)", "rev-vdW-DF2": 0.28, "r²SCAN+rVV10": 0.21, "optB88-vdW": 0.36, "RPBE": 0.44}, {"member": "CoSi₂(111)", "rev-vdW-DF2": -0.56, "r²SCAN+rVV10": -0.68, "optB88-vdW": -0.54, "RPBE": -0.51}, {"member": "CsCl-type RuSi(110)", "rev-vdW-DF2": 0.51, "r²SCAN+rVV10": 0.68, "optB88-vdW": 0.35, "RPBE": 0.29}, {"member": "Cu(111)", "rev-vdW-DF2": -0.02, "r²SCAN+rVV10": -0.14, "optB88-vdW": -0.01, "RPBE": 0.13}, {"member": "D0₂₃-ZrAl₃(110)", "rev-vdW-DF2": -0.4, "r²SCAN+rVV10": -0.49, "optB88-vdW": -0.34, "RPBE": -0.44}, {"member": "HfN(100)", "rev-vdW-DF2": -0.64, "r²SCAN+rVV10": -0.71, "optB88-vdW": -0.61, "RPBE": -0.45}, {"member": "HfSi(210)", "r²SCAN+rVV10": 1.08, "optB88-vdW": 0.94, "RPBE": 0.92}, {"member": "Ir(100)", "rev-vdW-DF2": -0.37, "r²SCAN+rVV10": -0.47, "optB88-vdW": -0.34, "RPBE": -0.26}, {"member": "Ir(111)", "rev-vdW-DF2": 0.56, "r²SCAN+rVV10": 0.54, "optB88-vdW": 0.59, "RPBE": 0.64}, {"member": "Ir(211)", "rev-vdW-DF2": -0.32, "r²SCAN+rVV10": -0.39, "optB88-vdW": -0.3, "RPBE": -0.26}, {"member": "IrAl(110)", "rev-vdW-DF2": 0.19, "r²SCAN+rVV10": 0.19, "optB88-vdW": 0.21, "RPBE": 0.31}, {"member": "IrSi(011)", "rev-vdW-DF2": -1.09, "r²SCAN+rVV10": -1.16, "optB88-vdW": -1.12, "RPBE": -1.19}, {"member": "MnP-type RhSi(011)", "rev-vdW-DF2": -1.1, "r²SCAN+rVV10": -1.21, "optB88-vdW": -1.13, "RPBE": -1.22}, {"member": "Mo(110)", "rev-vdW-DF2": 0.29, "r²SCAN+rVV10": 0.26, "optB88-vdW": 0.3, "RPBE": 0.46}, {"member": "Mo(111)", "rev-vdW-DF2": -0.07, "r²SCAN+rVV10": -0.16, "optB88-vdW": -0.1, "RPBE": -0.15}, {"member": "Mo(321)", "rev-vdW-DF2": -0.52, "r²SCAN+rVV10": -0.62, "optB88-vdW": -0.53, "RPBE": -0.58}, {"member": "Mo₅Si₃(110)", "rev-vdW-DF2": -0.14, "r²SCAN+rVV10": -0.14, "optB88-vdW": -0.15, "RPBE": -0.16}, {"member": "NbSi₂(10-12)", "note": "O* moves an atom of the slab by 0.78 Å, so it doesn't simply lie on the face as that was cut.", "rev-vdW-DF2": -0.18, "r²SCAN+rVV10": -0.32, "optB88-vdW": -0.08, "RPBE": -0.17}, {"member": "Ni(111)", "rev-vdW-DF2": 0.24, "r²SCAN+rVV10": -0.02, "optB88-vdW": 0.25, "RPBE": 0.4}, {"member": "NiAl(100)", "rev-vdW-DF2": -0.55, "r²SCAN+rVV10": -0.66, "optB88-vdW": -0.52, "RPBE": -0.48}, {"member": "NiAl(110)", "rev-vdW-DF2": 0.49, "r²SCAN+rVV10": 0.55, "optB88-vdW": 0.5, "RPBE": 0.6}, {"member": "NiSi(010)", "rev-vdW-DF2": 0.18, "r²SCAN+rVV10": 0.15, "optB88-vdW": 0.2, "RPBE": 0.16}, {"member": "NiSi(111)", "rev-vdW-DF2": 0.03, "r²SCAN+rVV10": 0.03, "optB88-vdW": -0.01, "RPBE": -0.14}, {"member": "NiSi₂(111)", "rev-vdW-DF2": -1.05, "r²SCAN+rVV10": -1.22, "optB88-vdW": -1.05, "RPBE": -1.02}, {"member": "Ni₂Al₃(10-11)", "rev-vdW-DF2": -0.18, "r²SCAN+rVV10": -0.18, "optB88-vdW": -0.17, "RPBE": -0.28}, {"member": "Pt(111)", "rev-vdW-DF2": 0.59, "r²SCAN+rVV10": 0.59, "optB88-vdW": 0.61, "RPBE": 0.64}, {"member": "PtSi(011)", "note": "O* moves an atom of the slab by 1.6 Å, so it doesn't simply lie on the face as that was cut.", "rev-vdW-DF2": -1.02, "r²SCAN+rVV10": -1.12, "optB88-vdW": -0.98, "RPBE": -1.12}, {"member": "Rh(100)", "rev-vdW-DF2": -0.2, "r²SCAN+rVV10": -0.25, "optB88-vdW": -0.2, "RPBE": -0.16}, {"member": "Rh(111)", "rev-vdW-DF2": 0.42, "r²SCAN+rVV10": 0.34, "optB88-vdW": 0.44, "RPBE": 0.59}, {"member": "Rh(211)", "rev-vdW-DF2": -0.46, "r²SCAN+rVV10": -0.56, "optB88-vdW": -0.45, "RPBE": -0.38}, {"member": "RhAl(110)", "rev-vdW-DF2": 0.25, "r²SCAN+rVV10": 0.27, "optB88-vdW": 0.27, "RPBE": 0.38}, {"member": "Ru(0001)", "rev-vdW-DF2": 0.55, "r²SCAN+rVV10": 0.57, "optB88-vdW": 0.58, "RPBE": 0.66}, {"member": "Ru(10-11)", "rev-vdW-DF2": 0.13, "r²SCAN+rVV10": 0.05, "optB88-vdW": 0.14, "RPBE": 0.33}, {"member": "Ru(10-15)", "rev-vdW-DF2": -0.18, "r²SCAN+rVV10": -0.21, "optB88-vdW": -0.18, "RPBE": -0.18}, {"member": "RuAl(100)", "rev-vdW-DF2": -0.45, "r²SCAN+rVV10": -0.44, "optB88-vdW": -0.43, "RPBE": -0.43}, {"member": "RuAl(110)", "rev-vdW-DF2": 0.4, "r²SCAN+rVV10": 0.44, "optB88-vdW": 0.42, "RPBE": 0.47}, {"member": "ScSi(010)", "rev-vdW-DF2": -0.6, "r²SCAN+rVV10": -0.7, "optB88-vdW": -0.61, "RPBE": -0.54}, {"member": "TaSi₂(10-12)", "note": "O* moves an atom of the slab by 0.77 Å, so it doesn't simply lie on the face as that was cut.", "rev-vdW-DF2": 0.03, "r²SCAN+rVV10": -0.14, "optB88-vdW": 0.13, "RPBE": 0.05}, {"member": "TiN(100)", "rev-vdW-DF2": 0.22, "r²SCAN+rVV10": 0.14, "optB88-vdW": 0.22, "RPBE": 0.26}, {"member": "Ti₅Si₃(0001)", "note": "NH3* has no spin in r²SCAN+rVV10, which would make the slab a stronger magnet. Its energy includes rev-vdW-DF2's change with spin less the clean slab's, of -0.01 eV. NH3* had the program's warning on its electronic state: unconfirmed state. O* has no spin in r²SCAN+rVV10, which would make the slab a stronger magnet. Its energy includes rev-vdW-DF2's change with spin less the clean slab's, of -0.02 eV. O* had the program's warning on its electronic state: unconfirmed state. O* has an atom of O sunk below the slab's outer ones, and lies 0.24 eV in rev-vdW-DF2 under its lowest pose without that. Sites under a face weren't sought, so another face's or fragment's may have been missed. NH2* has no spin in r²SCAN+rVV10, which would make the slab a stronger magnet. Its energy includes rev-vdW-DF2's change with spin less the clean slab's, of -0.04 eV. NH2* had the program's warning on its electronic state: unconfirmed state. OH* has no spin in r²SCAN+rVV10, which would make the slab a stronger magnet. Its energy includes rev-vdW-DF2's change with spin less the clean slab's, of -0.04 eV. OH* had the program's warning on its electronic state: unconfirmed state.", "rev-vdW-DF2": 0.8, "r²SCAN+rVV10": 0.78, "optB88-vdW": 0.89, "RPBE": 0.69}, {"member": "W(110)", "rev-vdW-DF2": 0.41, "r²SCAN+rVV10": 0.4, "optB88-vdW": 0.43, "RPBE": 0.57}, {"member": "ZrSi₂(021)", "rev-vdW-DF2": -0.47, "r²SCAN+rVV10": -0.69, "optB88-vdW": -0.38, "RPBE": -0.45}, {"member": "hexagonal MoSi₂(10-11)", "rev-vdW-DF2": -0.43, "r²SCAN+rVV10": -0.55, "optB88-vdW": -0.47, "RPBE": -0.22}, {"member": "tetragonal MoSi₂(110)", "rev-vdW-DF2": 0.46, "r²SCAN+rVV10": 0.47, "optB88-vdW": 0.48, "RPBE": 0.54}, {"member": "tetragonal MoSi₂(112)", "rev-vdW-DF2": -0.51, "r²SCAN+rVV10": -0.59, "optB88-vdW": -0.52, "RPBE": -0.74}, {"member": "β-Mo₂N(001)", "note": "NH3* had the program's warning on its electronic state: density in vacuum.", "rev-vdW-DF2": 0.11, "r²SCAN+rVV10": 0.04, "optB88-vdW": 0.12, "RPBE": 0.17}, {"member": "γ-TiAl(110)", "rev-vdW-DF2": 0.67, "r²SCAN+rVV10": 0.69, "optB88-vdW": 0.69, "RPBE": 0.59}, {"member": "δ-Ni₂Si(100)", "rev-vdW-DF2": 0.04, "r²SCAN+rVV10": -0.01, "optB88-vdW": 0.08, "RPBE": 0.19}, {"member": "ε-TaN(10-11)", "rev-vdW-DF2": -0.12, "r²SCAN+rVV10": -0.16, "optB88-vdW": -0.11, "RPBE": 0.04}, {"member": "η₂-CuAl(001)", "rev-vdW-DF2": -0.3, "r²SCAN+rVV10": -0.28, "optB88-vdW": -0.29, "RPBE": -0.25}, {"member": "θ-CuAl₂(001)", "rev-vdW-DF2": 0.28, "r²SCAN+rVV10": -0.01, "optB88-vdW": 0.34, "RPBE": 0.36}, {"member": "θ-CuAl₂(101)", "rev-vdW-DF2": 0.38, "r²SCAN+rVV10": 0.24, "optB88-vdW": 0.46, "RPBE": 0.1}]}, {"quantity": "the barrier, as the rise from the reactants to the highest of them, the top and the products, in eV", "methods_and_checks": ["Plane-wave PAW DFT. rev-vdW-DF2 made the structures and vibrations, from starts that learned potentials proposed, and r²SCAN+rVV10, optB88-vdW and RPBE are single points on those structures. optB88-vdW is close kin to rev-vdW-DF2, so their agreement shows little, and RPBE has no dispersion, so it binds large fragments too weakly. A star marks what is adsorbed. Each fragment is alone in its cell on a clean face, where a film that grows is crowded and rough. Energies are electronic, with no zero-point energy unless they say so. Against 15 barriers of small molecules on Ru, Rh, Ir and NiAl, derived from measurements (three are those of functionals that match molecular beams, one of them RPBE), the mean absolute error was 0.41 eV (46% of the mean size) in rev-vdW-DF2, 0.50 (55%) in r²SCAN+rVV10, 0.35 (39%) in optB88-vdW and 0.16 (18%) in RPBE. On average rev-vdW-DF2 put the 7 from the gas 0.56 eV (77%) too low, the 5 splittings on the surface 0.29 eV (31%) too low and the 3 recombinations 0.28 eV (22%) too high. In rev-vdW-DF2, 29 differences between them of over 0.2 eV (0.87 on average) were 58% off, and 86% had the right sign. So rev-vdW-DF2 missed our pass mark (0.2 eV and 25%, with differences under 50% off and 85% right in sign). RPBE met it. Trends between faces are barely tested. No measured case had a halogen, a precursor or a large ligand, or was on Mo or a silicide."], "members": [{"member": "Al₃Sc(111)", "rev-vdW-DF2": 1.21, "r²SCAN+rVV10": 1.22, "optB88-vdW": 1.26, "RPBE": 1.37}, {"member": "Al₃Ta(110)", "rev-vdW-DF2": 0.46, "r²SCAN+rVV10": 0.6, "optB88-vdW": 0.49, "RPBE": 0.46}, {"member": "Al₃Ti(110)", "rev-vdW-DF2": 1.02, "r²SCAN+rVV10": 1.17, "optB88-vdW": 1.05, "RPBE": 0.99}, {"member": "C49-TiSi₂(021)", "rev-vdW-DF2": 0.29, "r²SCAN+rVV10": 0.13, "optB88-vdW": 0.36, "RPBE": 0.27}, {"member": "C54-TiSi₂(111)", "rev-vdW-DF2": 0.58, "r²SCAN+rVV10": 0.68, "optB88-vdW": 0.6, "RPBE": 0.62}, {"member": "C54-TiSi₂(131)", "rev-vdW-DF2": 1.24, "r²SCAN+rVV10": 1.37, "optB88-vdW": 1.24, "RPBE": 1.32}, {"member": "Co(0001)", "note": "The minimum just before the top, with the reactants side by side, lies 0.15 eV below them apart, so the barrier from there is that much higher.", "rev-vdW-DF2": 0.91, "r²SCAN+rVV10": 0.7, "optB88-vdW": 0.9}, {"member": "CoAl(110)", "note": "The minimum just before the top, with the reactants side by side, lies 0.20 eV below them apart, so the barrier from there is that much higher.", "rev-vdW-DF2": 0.9, "r²SCAN+rVV10": 0.92, "optB88-vdW": 0.94, "RPBE": 1.01}, {"member": "CoSi(100)", "note": "NH2* has a moment, but r²SCAN+rVV10 would make the whole slab a magnet. So that method ran without spin, and its energy includes rev-vdW-DF2's change with spin, of -0.00 eV. OH* has a moment, but r²SCAN+rVV10 would make the whole slab a magnet. So that method ran without spin, and its energy includes rev-vdW-DF2's change with spin, of -0.00 eV. The top has a moment, but r²SCAN+rVV10 would make the whole slab a magnet. So that method ran without spin, and its energy includes rev-vdW-DF2's change with spin, of -0.00 eV. The minimum just before the top, with the reactants side by side, lies 0.12 eV below them apart, so the barrier from there is that much higher.", "rev-vdW-DF2": 0.81, "r²SCAN+rVV10": 0.86, "optB88-vdW": 0.84, "RPBE": 0.66}, {"member": "CoSi₂(110)", "note": "On a rigid slab the saddle has no imaginary mode, so its lowest one is left out of the rates.", "rev-vdW-DF2": 0.8, "r²SCAN+rVV10": 0.73, "optB88-vdW": 0.87}, {"member": "CoSi₂(111)", "note": "The minimum just before the top, with the reactants side by side, lies 0.45 eV below them apart, so the barrier from there is that much higher.", "rev-vdW-DF2": 0.0, "r²SCAN+rVV10": 0.0, "optB88-vdW": 0.0, "RPBE": 0.0}, {"member": "CsCl-type RuSi(110)", "rev-vdW-DF2": 0.85, "r²SCAN+rVV10": 0.94, "optB88-vdW": 0.77, "RPBE": 0.78}, {"member": "Cu(111)", "note": "The minimum just before the top, with the reactants side by side, lies 0.27 eV below them apart, so the barrier from there is that much higher.", "rev-vdW-DF2": 0.52, "r²SCAN+rVV10": 0.48, "optB88-vdW": 0.5, "RPBE": 0.55}, {"member": "D0₂₃-ZrAl₃(110)", "rev-vdW-DF2": 0.75, "r²SCAN+rVV10": 0.87, "optB88-vdW": 0.78, "RPBE": 0.74}, {"member": "HfN(100)", "note": "The minimum just before the top, with the reactants side by side, lies 0.57 eV below them apart, so the barrier from there is that much higher.", "rev-vdW-DF2": 0.0, "r²SCAN+rVV10": 0.0, "optB88-vdW": 0.0, "RPBE": 0.0}, {"member": "HfSi(210)", "rev-vdW-DF2": 1.38, "r²SCAN+rVV10": 1.53, "optB88-vdW": 1.37, "RPBE": 1.45}, {"member": "Ir(100)", "note": "The minimum just before the top, with the reactants side by side, lies 0.19 eV below them apart, so the barrier from there is that much higher.", "rev-vdW-DF2": 0.52, "r²SCAN+rVV10": 0.5, "optB88-vdW": 0.52, "RPBE": 0.56}, {"member": "Ir(111)", "rev-vdW-DF2": 1.03, "r²SCAN+rVV10": 1.13, "optB88-vdW": 1.02}, {"member": "Ir(211)", "rev-vdW-DF2": 0.82, "r²SCAN+rVV10": 0.89, "optB88-vdW": 0.82, "RPBE": 0.75}, {"member": "IrAl(110)", "note": "On a rigid slab the saddle has no imaginary mode, so its lowest one is left out of the rates.", "rev-vdW-DF2": 0.9, "optB88-vdW": 0.88, "RPBE": 0.92}, {"member": "IrSi(011)", "note": "The saddle's mode hardly changes the reacting N–H or H–O distance, so it's mainly another motion, such as a turn, a slide or an approach to the slab. The minimum just before the top, with the reactants side by side, lies 0.41 eV below them apart, so the barrier from there is that much higher.", "rev-vdW-DF2": 0.0, "r²SCAN+rVV10": 0.0, "optB88-vdW": 0.0, "RPBE": 0.0}, {"member": "MnP-type RhSi(011)", "note": "The minimum just before the top, with the reactants side by side, lies 0.59 eV below them apart, so the barrier from there is that much higher.", "rev-vdW-DF2": 0.0, "r²SCAN+rVV10": 0.0, "optB88-vdW": 0.0, "RPBE": 0.0}, {"member": "Mo(110)", "note": "The minimum just before the top, with the reactants side by side, lies 0.13 eV below them apart, so the barrier from there is that much higher.", "rev-vdW-DF2": 0.94, "r²SCAN+rVV10": 0.95, "optB88-vdW": 0.94, "RPBE": 1.04}, {"member": "Mo(111)", "rev-vdW-DF2": 0.3, "r²SCAN+rVV10": 0.3, "optB88-vdW": 0.27, "RPBE": 0.17}, {"member": "Mo(321)", "note": "The minimum just before the top, with the reactants side by side, lies 0.10 eV below them apart, so the barrier from there is that much higher.", "rev-vdW-DF2": 0.64, "r²SCAN+rVV10": 0.62, "optB88-vdW": 0.67, "RPBE": 0.61}, {"member": "Mo₅Si₃(110)", "rev-vdW-DF2": 0.88, "r²SCAN+rVV10": 0.91, "optB88-vdW": 0.91, "RPBE": 0.91}, {"member": "NbSi₂(10-12)", "note": "O* moves an atom of the slab by 0.78 Å, so it doesn't simply lie on the face as that was cut. ", "rev-vdW-DF2": 0.68, "r²SCAN+rVV10": 0.57, "optB88-vdW": 0.76, "RPBE": 0.7}, {"member": "Ni(111)", "note": "The minimum just before the top, with the reactants side by side, lies 0.14 eV below them apart, so the barrier from there is that much higher.", "rev-vdW-DF2": 1.02, "r²SCAN+rVV10": 0.79, "optB88-vdW": 1.0, "RPBE": 1.07}, {"member": "NiAl(100)", "note": "The minimum just before the top, with the reactants side by side, lies 0.23 eV below them apart, so the barrier from there is that much higher.", "rev-vdW-DF2": 0.0, "r²SCAN+rVV10": 0.0, "optB88-vdW": 0.04, "RPBE": 0.1}, {"member": "NiAl(110)", "rev-vdW-DF2": 0.83, "r²SCAN+rVV10": 0.84, "optB88-vdW": 0.87, "RPBE": 0.91}, {"member": "NiSi(010)", "rev-vdW-DF2": 0.49, "r²SCAN+rVV10": 0.59, "optB88-vdW": 0.5, "RPBE": 0.49}, {"member": "NiSi(111)", "rev-vdW-DF2": 0.62, "r²SCAN+rVV10": 0.67, "optB88-vdW": 0.62, "RPBE": 0.63}, {"member": "NiSi₂(111)", "note": "On the lowest proposed path DFT found no saddle, and its start relaxed straight to the products.", "rev-vdW-DF2": 0.0, "r²SCAN+rVV10": 0.0, "optB88-vdW": 0.0, "RPBE": 0.0}, {"member": "Ni₂Al₃(10-11)", "rev-vdW-DF2": 0.4, "r²SCAN+rVV10": 0.45, "optB88-vdW": 0.39, "RPBE": 0.37}, {"member": "Pt(111)", "note": "The saddle's mode hardly changes the reacting N–H or H–O distance, so it's mainly another motion, such as a turn, a slide or an approach to the slab.", "r²SCAN+rVV10": 1.9, "optB88-vdW": 1.83, "RPBE": 1.81}, {"member": "PtSi(011)", "note": "On the lowest proposed path DFT found no saddle, and its start relaxed straight to the products. O* moves an atom of the slab by 1.6 Å, so it doesn't simply lie on the face as that was cut.", "rev-vdW-DF2": 0.0, "r²SCAN+rVV10": 0.0, "optB88-vdW": 0.0, "RPBE": 0.0}, {"member": "Rh(100)", "rev-vdW-DF2": 0.51, "r²SCAN+rVV10": 0.55, "optB88-vdW": 0.51, "RPBE": 0.5}, {"member": "Rh(111)", "note": "The minimum just before the top, with the reactants side by side, lies 0.11 eV below them apart, so the barrier from there is that much higher.", "rev-vdW-DF2": 1.04, "r²SCAN+rVV10": 1.04, "optB88-vdW": 1.03, "RPBE": 1.06}, {"member": "Rh(211)", "note": "The minimum just before the top, with the reactants side by side, lies 0.11 eV below them apart, so the barrier from there is that much higher.", "rev-vdW-DF2": 0.75, "r²SCAN+rVV10": 0.7, "optB88-vdW": 0.73, "RPBE": 0.86}, {"member": "RhAl(110)", "rev-vdW-DF2": 0.83, "r²SCAN+rVV10": 0.89, "optB88-vdW": 0.83, "RPBE": 0.87}, {"member": "Ru(0001)", "rev-vdW-DF2": 1.15, "r²SCAN+rVV10": 1.22, "optB88-vdW": 1.14, "RPBE": 1.13}, {"member": "Ru(10-11)", "r²SCAN+rVV10": 0.97, "optB88-vdW": 0.94, "RPBE": 1.02}, {"member": "Ru(10-15)", "rev-vdW-DF2": 1.0, "r²SCAN+rVV10": 1.07, "optB88-vdW": 0.99, "RPBE": 0.9}, {"member": "RuAl(100)", "note": "The minimum just before the top, with the reactants side by side, lies 0.41 eV below them apart, so the barrier from there is that much higher.", "rev-vdW-DF2": 0.0, "r²SCAN+rVV10": 0.0, "optB88-vdW": 0.0, "RPBE": 0.0}, {"member": "RuAl(110)", "rev-vdW-DF2": 1.14, "r²SCAN+rVV10": 1.22, "optB88-vdW": 1.15, "RPBE": 1.16}, {"member": "ScSi(010)", "note": "The minimum just before the top, with the reactants side by side, lies 0.11 eV below them apart, so the barrier from there is that much higher.", "rev-vdW-DF2": 0.38, "r²SCAN+rVV10": 0.37, "optB88-vdW": 0.39, "RPBE": 0.46}, {"member": "TaSi₂(10-12)", "note": "O* moves an atom of the slab by 0.77 Å, so it doesn't simply lie on the face as that was cut. ", "rev-vdW-DF2": 0.8, "r²SCAN+rVV10": 0.76, "optB88-vdW": 0.89, "RPBE": 0.74}, {"member": "TiN(100)", "note": "In DFT a rough band between a minimum of the reactants and one of the products showed no saddle above both, so the top is the highest minimum on it. The minimum just before the top, with the reactants side by side, lies 0.44 eV below them apart, so the barrier from there is that much higher.", "rev-vdW-DF2": 0.22, "r²SCAN+rVV10": 0.14, "optB88-vdW": 0.22, "RPBE": 0.26}, {"member": "Ti₅Si₃(0001)", "note": "NH3* has no spin in r²SCAN+rVV10, which would make the slab a stronger magnet. Its energy includes rev-vdW-DF2's change with spin less the clean slab's, of -0.01 eV. NH3* had the program's warning on its electronic state: unconfirmed state. O* has no spin in r²SCAN+rVV10, which would make the slab a stronger magnet. Its energy includes rev-vdW-DF2's change with spin less the clean slab's, of -0.02 eV. O* had the program's warning on its electronic state: unconfirmed state. O* has an atom of O sunk below the slab's outer ones, and lies 0.24 eV in rev-vdW-DF2 under its lowest pose without that. Sites under a face weren't sought, so another face's or fragment's may have been missed. NH2* has no spin in r²SCAN+rVV10, which would make the slab a stronger magnet. Its energy includes rev-vdW-DF2's change with spin less the clean slab's, of -0.04 eV. NH2* had the program's warning on its electronic state: unconfirmed state. OH* has no spin in r²SCAN+rVV10, which would make the slab a stronger magnet. Its energy includes rev-vdW-DF2's change with spin less the clean slab's, of -0.04 eV. OH* had the program's warning on its electronic state: unconfirmed state. The top has no spin in r²SCAN+rVV10, which would make the slab a stronger magnet. Its energy includes rev-vdW-DF2's change with spin less the clean slab's, of -0.04 eV. The top had the program's warning on its electronic state: unconfirmed state.", "rev-vdW-DF2": 1.9, "r²SCAN+rVV10": 1.95, "optB88-vdW": 1.94, "RPBE": 1.59}, {"member": "W(110)", "note": "The minimum just before the top, with the reactants side by side, lies 0.14 eV below them apart, so the barrier from there is that much higher.", "rev-vdW-DF2": 0.99, "r²SCAN+rVV10": 1.01, "optB88-vdW": 0.99, "RPBE": 1.09}, {"member": "ZrSi₂(021)", "rev-vdW-DF2": 0.58, "r²SCAN+rVV10": 0.47, "optB88-vdW": 0.68, "RPBE": 0.57}, {"member": "hexagonal MoSi₂(10-11)", "note": "The minimum just before the top, with the reactants side by side, lies 0.17 eV below them apart, so the barrier from there is that much higher.", "rev-vdW-DF2": 0.0, "r²SCAN+rVV10": 0.0, "optB88-vdW": 0.0, "RPBE": 0.17}, {"member": "tetragonal MoSi₂(110)", "rev-vdW-DF2": 1.02, "r²SCAN+rVV10": 1.05, "optB88-vdW": 1.01, "RPBE": 1.06}, {"member": "tetragonal MoSi₂(112)", "note": "The top moves distant atoms of the slab by up to 0.52 Å, so its energy may include a change of the face itself. The minimum just before the top, with the reactants side by side, lies 0.15 eV below them apart, so the barrier from there is that much higher.", "rev-vdW-DF2": 0.2, "r²SCAN+rVV10": 0.2, "optB88-vdW": 0.23, "RPBE": 0.27}, {"member": "β-Mo₂N(001)", "note": "NH3* had the program's warning on its electronic state: density in vacuum. The minimum just before the top, with the reactants side by side, lies 0.11 eV below them apart, so the barrier from there is that much higher.", "rev-vdW-DF2": 0.2, "r²SCAN+rVV10": 0.15, "optB88-vdW": 0.22, "RPBE": 0.22}, {"member": "γ-TiAl(110)", "note": "The top moves an atom of the slab by 0.85 Å, so it doesn't simply lie on the face as that was cut. The minimum just before the top, with the reactants side by side, lies 0.15 eV below them apart, so the barrier from there is that much higher.", "rev-vdW-DF2": 1.2, "r²SCAN+rVV10": 1.31, "optB88-vdW": 1.19, "RPBE": 1.27}, {"member": "δ-Ni₂Si(100)", "rev-vdW-DF2": 0.68, "r²SCAN+rVV10": 0.79, "optB88-vdW": 0.68, "RPBE": 0.87}, {"member": "ε-TaN(10-11)", "rev-vdW-DF2": 0.87, "r²SCAN+rVV10": 0.92, "optB88-vdW": 0.9, "RPBE": 1.0}, {"member": "η₂-CuAl(001)", "note": "The minimum just before the top, with the reactants side by side, lies 0.32 eV below them apart, so the barrier from there is that much higher.", "rev-vdW-DF2": 0.0, "r²SCAN+rVV10": 0.0, "optB88-vdW": 0.0, "RPBE": 0.05}, {"member": "θ-CuAl₂(001)", "r²SCAN+rVV10": 0.8, "optB88-vdW": 1.0, "RPBE": 1.01}, {"member": "θ-CuAl₂(101)", "note": "The top moves an atom of the slab by 0.85 Å, so it doesn't simply lie on the face as that was cut.", "rev-vdW-DF2": 0.7, "r²SCAN+rVV10": 0.71, "optB88-vdW": 0.73, "RPBE": 0.76}]}]}